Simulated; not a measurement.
{"formula": "CsTl2MnBr6", "space_group": "P2_1/c", "property": "relaxed structure and formation energy", "method": {"name": "r²SCAN+U+rVV10 (U = 1.7 eV on Mn)", "program": "our DFT code", "known_error": "On oxides and halides with a U in our tests, it missed measured formation enthalpies by 0.03 eV per atom and volumes by 2% on average. Its competing phases and elements may have used any of our builds. Put on one zero, their energies agreed within 0.13 meV per atom in nine of ten, but about one magnetic run in fifty ended in another state."}, "notes": ["A learned potential took the relaxation's first steps, and DFT finished it. No distortion of lower symmetry was looked for, except any that an order of spins or orbitals brings, so the crystal may be unstable against one.", "The values with spin–orbit coupling rest on a further run, with no atom moved and the spins started along c. All the others leave it out. In our tests on six compounds, our DFT code and VASP differed by 0.01 eV per atom on average in the coupling's effect on the formation energy.", "The hull is built from a list of measured and predicted phases of these elements, in the same method. Most of those were relaxed by a learned potential and then loosely by DFT, which in a few left the potential's cell as it was.", "The energies of the metals with a U, and of O₂, F₂ and Cl₂, each have a shift that is fitted to measured formation enthalpies.", "A label such as Br1 counts that element's sites, in the structure's order.", "The formation energy is relative to bcc Cs, hcp Tl, Mn's fitted energy and solid Br₂.", "Our list of phases has no other structure of this formula, so none was compared.", "In our tests on five chlorides and bromides, the gap in r²SCAN with a U was up to 1.5 eV too narrow.", "r²SCAN+U+rVV10 can choose the wrong magnetic order, or give one to a crystal that really has none."], "caution": "Some of these results are doubtful; see the notes after them.", "structure": {"cell": {"a": 7.558, "b": 9.168, "c": 11.744, "beta": 122.26}, "sites": [["Cs", "2a", 0, 0, 0], ["Tl", "4e", 0.2093, 0.0473, 0.739], ["Mn", "2d", 0.5, 0, 0.5], ["Br", "4e", 0.1684, 0.1543, 0.476], ["Br", "4e", 0.2462, 0.6927, 0.8492], ["Br", "4e", 0.4614, 0.1338, 0.3025]], "relaxed_in": "r²SCAN+U+rVV10 (U = 1.7 eV on Mn)", "before_relaxation": {"source": "a calculated one from the Alexandria database", "space_group": "P2_1/c", "cell": {"a": 7.877, "b": 9.371, "c": 12.927, "beta": 126.18}, "sites": [["Cs", "2a", 0, 0, 0], ["Tl", "4e", 0.2154, 0.0096, 0.72], ["Mn", "2d", 0.5, 0, 0.5], ["Br", "4e", 0.1913, 0.1598, 0.4946], ["Br", "4e", 0.2209, 0.6649, 0.8383], ["Br", "4e", 0.4519, 0.1499, 0.3261]]}}, "values": {"formation_energy_eV_per_atom": -1.13, "energy_above_hull_meV_per_atom": 104, "band_gap_eV": 0.29, "gap_is_direct": false, "least_direct_gap_eV": 0.4, "density_g_per_cm3": 5.19, "volume_Å3_per_atom": 34.41, "magnetic_order": "ferromagnetic", "kind_of_order_is_decided_in_this_method": true, "net_moment_μB_per_formula_unit": 4.0, "formation_energy_with_spin_orbit_eV_per_atom": -1.096, "band_gap_with_spin_orbit_eV": 0.26, "dimensions_of_bonding": 3, "is_polar": false, "nearest_neighbours_Å": {"Mn–Br": 2.5, "Tl–Br": 3.1, "Cs–Br": 3.48}, "neighbours": {"Cs": "8 Br at 3.48 to 4.25 Å and 2 Tl at 4.15 Å [distorted CsBr₈ hexagonal bipyramid; 2 more Br at 4.81 Å]", "Tl": "6 Br at 3.10 to 3.45 Å [1 more Br at 4.03 Å]", "Mn": "6 Br (2 at 2.50, 2 at 2.51 and 2 at 2.76 Å) [MnBr₆ octahedron, uneven bonds]", "Br1": "1 Mn at 2.76 Å, 2 Tl at 3.10 and 3.20 Å and 1 Cs at 3.48 Å", "Br2": "1 Mn at 2.51 Å, 2 Tl at 3.30 and 3.45 Å and 2 Cs at 3.91 and 4.25 Å", "Br3": "1 Mn at 2.50 Å, 2 Tl at 3.24 and 3.35 Å and 1 Cs at 3.61 Å"}, "lowest_mixture_of_other_formulas": [{"formula": "Tl2Br3", "space_group": "C2/c", "share_of_atoms": 0.5, "formation_energy_eV_per_atom": -0.826, "structure_is_from": "the Materials Project"}, {"formula": "CsMnBr3", "space_group": "P6_3/mmc", "share_of_atoms": 0.5, "formation_energy_eV_per_atom": -1.643, "structure_is_from": "the Materials Project"}], "energy_above_that_mixture_meV_per_atom": 104}, "notes_on_the_results": {"notes": ["The crystal's relaxation moved far from the starting structure.", "Through its 6 Br, Tl shares edges with 1 Tl and 2 Mn, and corners with 4 Tl (Tl–Br–Tl 114 to 144°) and 2 Mn. Through its 6 Br, Mn shares edges with 4 Tl, and corners with 4 Tl. That count leaves out Cs.", "Occupations of the d shells' natural orbitals, out of 1 for each spin, with U = 1.7 eV on Mn: Mn, majority 1.00 × 3, 0.99, 0.74 and minority 0.22, 0.13, 0.05, 0.04 × 2.", "The electrons with a U may settle in several states, and this is the lowest that a search found in this cell.", "The band gap is indirect, from Γ to a point near k = (0.02, 0, 0.4). At their nearest, the two edges' k-points lie 0.26 Å⁻¹ apart. Both edges of the gap belong to the majority spin. The least direct gap within one spin lies at a point near k = (0.01, 0, −0.35). Here k is in the reciprocal axes of the conventional cell.", "Spin–orbit coupling changes the gap by at most a third, and on average narrows the direct gaps by under a third of the least one, so the bands are taken not to be inverted by it."]}, "run_times": {"relaxation_and_ground_state": ["The learned potential PET-OMat, first guess at the structure, which DFT may not use (20 atoms): 11 s on 4 vCPUs (AMD EPYC).", "Our DFT code, r²SCAN+U+rVV10 single point, 24 runs (spin-polarised): from 6 s (20 atoms, 12 k-points) to 2.0 min (80 atoms, 18 k-points) on 16 vCPUs, summing to 13 min.", "Our DFT code, r²SCAN+U+rVV10 search for the lowest filling of the orbitals, 2 runs (20 atoms, 4 k-points, spin-polarised, light settings): 55 to 98 s each on 4 vCPUs (Intel Xeon).", "Our DFT code, r²SCAN+U+rVV10 relaxation, 2 runs (20 atoms, 36 k-points, spin-polarised): 12 s (2 steps) and 78 s (11 steps) on 16 vCPUs.", "Our DFT code, r²SCAN+U+rVV10 single point with band energies, 4 runs (20 atoms, spin-polarised): from 12 s (24 k-points, bands at 17 k-points) to 62 s (72 k-points, bands at 29 k-points) on 16 vCPUs, summing to 3.0 min.", "Our DFT code, r²SCAN+U+rVV10+SOC single point with band energies, 2 runs (20 atoms, 24 k-points): 28 s (with a search for the band edges over many further k-points) and 47 s (bands at 17 k-points) on 16 vCPUs.", "Together these used 5.2 vCPU-hours."]}}